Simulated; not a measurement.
{"formula": "La2ZrPt3Si4", "space_group": "P-4m2", "property": "plasma frequency and Fermi velocity", "method": {"name": "r²SCAN", "program": "The DFT code and BoltzTraP2 26.3.1", "known_error": "In our tests on 28 metals, its plasma frequencies missed the measured ones by 13% in the median and were mostly too high, most of all in the magnets Fe and FeSn, at 1.7 and 2.6 times the measured."}, "notes": ["BoltzTraP2 interpolated the bands from 252 irreducible k-points. The sums over the Fermi surface are at 300 K, without spin–orbit coupling. The plasma frequency is Drude's, unscreened. All electrons are taken to have one mean free path λ, which isn't calculated. Correlations that make electrons heavier are left out."], "structure": {"cell": {"a": 4.277, "c": 10.554}, "sites": [["La", "2g", 0, 0.5, 0.265], ["Zr", "1a", 0, 0, 0], ["Pt", "1b", 0.5, 0.5, 0], ["Pt", "2g", 0, 0.5, 0.6119], ["Si", "1c", 0.5, 0.5, 0.5], ["Si", "1d", 0, 0, 0.5], ["Si", "2g", 0, 0.5, 0.8485]], "relaxed_in": "r²SCAN", "starting_structure": "a calculated one from the Alexandria database"}, "values": {"plasma_frequency_eV": 3.11, "rms_fermi_velocity_1e5_m_per_s": 4.29, "resistivity_times_mean_free_path_1e-16_ohm_m2": 24.7, "lowest_plasma_frequency_eV": 1.21, "highest_plasma_frequency_eV": 3.71, "resistivity_times_mean_free_path_along_best_axis_1e-16_ohm_m2": 17.7, "resistivity_times_mean_free_path_along_worst_axis_1e-16_ohm_m2": 113}, "ground_state": {"method": "r²SCAN", "program": "dft", "energy_above_hull_meV_per_atom": 62, "magnetic_order": "none"}, "notes_on_the_results": {"notes": ["The plasma frequency is 3.71 eV in the ab plane and 1.21 along c, with a root mean square of 3.11. On their own k-mesh, these sums have 0.39 states per eV and atom at the Fermi level.", "The resistivity times λ is 17.7 × 10⁻¹⁶ Ω m² in the ab plane and 113 along c, with a harmonic mean of 24.7."]}, "run_times": {"this_property": ["r²SCAN single point with band energies (10 atoms, 256 k-points, bands at 50 k-points): 27 s on 4 vCPUs (AMD EPYC).", "r²SCAN single point with band energies, 4 runs (10 atoms, 256 k-points): from 11 s (bands at 115 k-points) to 22 s (bands at 320 k-points) on 16 vCPUs (AMD EPYC), summing to 68 s.", "BoltzTraP2, band interpolation and Boltzmann transport, 3 runs (10 atoms): from 5 s (7 bands, 50 irreducible k-points) to 6 s (7 bands, 115 irreducible k-points) on 4 vCPUs (AMD EPYC), summing to 16 s.", "Together these used 21 vCPU-minutes."]}}